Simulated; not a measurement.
{"formula": "In3AsSe3", "space_group": "Cm", "property": "surface energy and band edges", "of": {"face": "(0 0 1)", "terminations": ["half a plane of In, with Se at 1.40 Å beneath it as cut", "half a plane of In, with Se at 0.27 Å beneath it as cut"]}, "method": {"name": "r²SCAN+rVV10 on a slab", "program": "dft"}, "notes": ["The cut leaves half of one plane on each side, and a face that ends in a whole plane can have very different values.", "The cut breaks 5.2 In–Se (2.61 to 2.63 Å) and 1.7 In–As (2.60 Å) bonds per nm², for the two new faces together.", "The slab's two sides differ, so its energy and stress are their means, and any pair of numbers is in the order of the terminations.", "The slab is bare and stoichiometric. A learned potential (PET-OMat) chose its cut and starting positions, from which r²SCAN+rVV10 relaxed it, with its middle held."], "caution": "Some of these results are doubtful; see the notes after them.", "values": {"mean_surface_energy_J_per_m2": null, "ionisation_energy_eV": null, "electron_affinity_eV": null}, "structure": {"cell": {"a": 13.842, "b": 4.151, "c": 7.222, "beta": 100.05}, "sites": [["In", "2a", 0, 0, 0], ["In", "2a", 0.2285, 0, 0.7639], ["In", "2a", 0.488, 0, 0.4961], ["As", "2a", 0.4215, 0, 0.8107], ["Se", "2a", 0.1847, 0, 0.0887], ["Se", "2a", 0.6791, 0, 0.5337], ["Se", "2a", 0.9121, 0, 0.2988]], "relaxed_in": "r²SCAN+rVV10", "starting_structure": "a calculated one from the Materials Project", "slab": {"atoms": 28, "thickness_A": 14.2, "surface_cell": {"a": 7.23, "b": 8.3, "gamma": 73.3}}}, "ground_state": {"method": "r²SCAN+rVV10", "program": "dft", "energy_above_hull_meV_per_atom": 18, "magnetic_order": "none"}, "notes_on_the_results": {"notes": ["More than 3.5 Å below the face, neighbouring atoms move 0.6 Å against each other as the slab relaxes, so it may no longer be a piece of this crystal. So its figures are unreliable, and none is given as a value.", "The remaining notes are on the crystal's structure and ground state.", "In r²SCAN+rVV10, a gap as narrow as this crystal's is often half the real one, or less."], "on_the_method": {"known_error": "None applies, since it gives no value."}}, "run_times": {"this_property": ["The learned potential PET-OMat, first guess at the structure, which DFT may not use (7 atoms): 7 s on 4 vCPUs (AMD EPYC).", "The learned potential PET-OMat, screening and relaxations of candidate slabs, 3 runs (at most 128 atoms): from 34 s (1 face) to 3.7 min (15 faces) on 16 vCPUs (Intel Xeon), summing to 5.4 min.", "r²SCAN+rVV10 relaxation in a fixed cell, 6 runs (cell with vacuum): from 47 s (21 atoms, 18 k-points, 5 steps) to 2.5 min (56 atoms, 8 k-points, 7 steps) on 16 vCPUs (AMD EPYC), summing to 7.4 min.", "r²SCAN+rVV10 single point, 17 runs: from 12 s (7 atoms, 204 k-points) to 5.0 min (42 atoms, 56 k-points, cell with vacuum) on 16 vCPUs (AMD EPYC), summing to 21 min.", "r²SCAN+rVV10 single point, 2 runs (7 atoms): 24 s (140 k-points) and 35 s (196 k-points) on 4 vCPUs (AMD EPYC).", "r²SCAN+rVV10 single point with band energies, 2 runs (cell with vacuum): 2.8 min (56 atoms, 12 k-points, bands at 17 k-points) and 3.1 min (28 atoms, 84 k-points, bands at 24 k-points) on 16 vCPUs (AMD EPYC).", "r²SCAN+rVV10 single point with band energies, 2 runs (7 atoms, bands at 1 k-point): 15 s (80 k-points) and 15 s (96 k-points) on 4 vCPUs (AMD EPYC).", "HSE06 single point with band energies (7 atoms, 80 k-points, bands at 1 k-point): 43 s on 16 vCPUs (Intel Xeon).", "HSE06 single point (21 atoms, 15 k-points, cell with vacuum): 18 min on 16 vCPUs (AMD EPYC).", "Together these used 16 vCPU-hours.", "These runs were for 4 cuts of its faces together."]}}